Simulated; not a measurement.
{"formula": "TbFe4P12", "space_group": "Im-3", "property": "electric field gradients and quadrupole couplings", "method": {"name": "r²SCAN", "program": "our DFT code", "known_error": "In our tests on 74 crystals, 83 quadrupole couplings of various elements lay typically 10% from the measured ones, and within 25% four times in five, though small ones can be far off."}, "notes": ["The gradients are for atoms at rest. Vzz is the tensor's principal value of largest size.", "In our tests on five metals of lanthanides with 4f in the core, each relaxed in both codes, our DFT code's and VASP's gradients at atoms other than the lanthanide and Pt differed by up to a quarter, and small ones and their asymmetries by more.", "The remaining notes are on the crystal's structure and ground state.", "Tb is calculated as trivalent, with its 4f electrons held in the core, so their moment and levels are left out. Its PAW file is pslibrary's, regenerated with an added f projector that was set by agreement with VASP.", "r²SCAN puts the magnetic metals Cr, Fe and Co too low in energy beside many of their compounds, so one that has been made can seem unstable, most of all where that element is among its competing phases."], "caution": "Some of these results are doubtful; see the notes after them.", "values": {"sites": {"Tb": {"Vzz_1e21_V_per_m2": 0.0}, "Fe": {"Vzz_1e21_V_per_m2": 3.67, "asymmetry": 0.0, "Vzz_axis": "along ⟨111⟩"}, "P": {"Vzz_1e21_V_per_m2": -5.46, "asymmetry": 0.67}}}, "structure": {"cell": {"a": 7.758}, "sites": [["Tb", "2a", 0, 0, 0], ["Fe", "8c", 0.25, 0.25, 0.25], ["P", "24g", 0, 0.15, 0.3522]], "relaxed_in": "r²SCAN", "starting_structure": "a calculated one from the Materials Project"}, "ground_state": {"method": "r²SCAN", "program": "our DFT code", "energy_above_hull_meV_per_atom": 24, "magnetic_order_without_4f_moments": "none"}, "notes_on_the_results": {"notes": ["Among the atoms of Fe, Vzz lies along 4 different directions.", "By Löwdin's projections, Fe's d orbitals hold 7.12 electrons, and dxy + dx²−y² − (dxz + dyz)/2 − dz² is −0.02, with z along the axis of Vzz. These counts move charge from anions to cations, so they compare only between sites with like neighbours, and to about 0.03 electron. A positive imbalance makes Vzz more positive, but uneven p orbitals, which aren't counted, often outweigh it.", "At P, a coarser mesh of k-points may change the gradient by up to a quarter, or by 0.04 × 10²¹ V/m² where it is small."]}, "run_times": {"this_property": ["Our DFT code, r²SCAN single point with electric field gradients (17 atoms, 864 k-points): 10 s on 16 vCPUs (AMD EPYC).", "Our DFT code, r²SCAN single point with electric field gradients (17 atoms, 8×8×8 k-mesh): 20 s on 4 vCPUs (AMD EPYC).", "Our DFT code, r²SCAN single point (17 atoms, 8×8×8 k-mesh): 23 s on 4 vCPUs (AMD EPYC).", "Together these used 5.5 vCPU-minutes."]}}